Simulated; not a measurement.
{"formula": "TbRuAsO", "space_group": "P4/nmm", "property": "band gap", "method": {"name": "HSE06, without phonons or spin–orbit coupling", "program": "our DFT code", "known_error": "In our tests HSE06 closed several narrow gaps, of up to 0.3 eV, and an optical one of 0.75 eV. A zero can also be false where the real crystal has a lower symmetry."}, "notes": ["The calculation keeps the crystal's symmetry, so it could miss a gap that needs orbitals or charges to order, or atoms to pair.", "The remaining notes are on the crystal's structure and ground state.", "Tb is calculated as trivalent, with its 4f electrons held in the core, so their moment and levels are left out. Its PAW file is pslibrary's, regenerated with an added f projector that was set by agreement with VASP."], "values": {"band_gap_eV": 0.0}, "structure": {"origin_choice": 2, "cell": {"a": 4.026, "c": 8.097}, "sites": [["Tb", "2c", 0.25, 0.25, 0.3695], ["Ru", "2a", 0.75, 0.25, 0], ["As", "2c", 0.25, 0.25, 0.8359], ["O", "2b", 0.75, 0.25, 0.5]], "relaxed_in": "r²SCAN", "starting_structure": "a measured one from the Crystallography Open Database"}, "ground_state": {"method": "r²SCAN", "program": "our DFT code", "energy_above_hull_meV_per_atom": 0, "band_gap_eV": 0.0, "magnetic_order_without_4f_moments": "none"}, "run_times": {"this_property": ["Our DFT code, HSE06 single point with band energies (8 atoms, 128 k-points, bands at 1 k-point): 39 s on 16 vCPUs (AMD EPYC).", "Our DFT code, HSE06 single point (8 atoms, 128 k-points): 29 s on 16 vCPUs (AMD EPYC).", "Together these used 18 vCPU-minutes."]}}